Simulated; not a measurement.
{"formula": "Sr2CoMoO6", "space_group": "P-1", "property": "electric field gradients and quadrupole couplings", "method": {"name": "r²SCAN+U (U = 2.3 eV on Co and 2.7 eV on Mo)", "program": "dft", "known_error": "In our tests on 74 crystals, none a known magnet or with a U, 83 quadrupole couplings lay typically 10% from the measured ones, but small ones can be far off, and in four salts with nearly degenerate d orbitals Fe's Mössbauer splittings were mostly 1.6 to 3 times too large."}, "notes": ["The gradients are for atoms at rest. Vzz is the tensor's principal value of largest size. A coupling is the size of eQVzz/h, for the isotope's tabulated quadrupole moment Q (Stone, IAEA, INDC(NDS)-0833, 2021). A site's number counts its element's sites in the structure's order.", "The gradients are those of the magnetic state, whose order, uneven filling of the orbitals or slight distortion can give a site a gradient or an asymmetry that the structure's symmetry forbids. Where it makes a site's atoms differ, the largest is given. An NQR line leaves out the hyperfine field of that order, which would split it.", "The remaining notes are on the crystal's structure and ground state.", "In our tests on oxides, the gap in r²SCAN with a U missed measured ones by 0.5 eV on average, and was about as often too wide as too narrow.", "r²SCAN+U can choose the wrong magnetic order, or give one to a crystal that really has none.", "With a U, an order of the d orbitals can distort a crystal far more than it really does."], "caution": "The crystal's structure or ground state is in some doubt; see the notes after the results.", "structure": {"cell": {"a": 5.573, "b": 5.582, "c": 5.591, "alpha": 119.51, "beta": 119.88, "gamma": 90.26}, "sites": [["Sr", "2i", 0.2522, 0.747, 0.4996], ["Co", "1a", 0, 0, 0], ["Mo", "1e", 0.5, 0.5, 0], ["O", "2i", 0.2219, 0.7017, 0.9925], ["O", "2i", 0.2752, 0.2067, 0.9616], ["O", "2i", 0.2832, 0.2809, 0.5206]], "relaxed_in": "r²SCAN+U (U = 2.3 eV on Co and 2.7 eV on Mo)", "starting_structure": "a calculated one from the Materials Project"}, "values": {"sites": {"Sr": {"Vzz_1e21_V_per_m2": -3.09, "asymmetry": 0.37, "isotope": "87Sr", "quadrupole_coupling_size_MHz": 22.8, "highest_NQR_line_MHz": 3.76}, "Co": {"Vzz_1e21_V_per_m2": 10.2, "asymmetry": 0.21, "Vzz_axis": "at 54° to its shortest bond (to O)", "isotope": "59Co", "quadrupole_coupling_size_MHz": 104, "highest_NQR_line_MHz": 22.1}, "Mo": {"Vzz_1e21_V_per_m2": 0.9, "asymmetry": 0.19, "isotope": "95Mo", "quadrupole_coupling_size_MHz": 0.48, "highest_NQR_line_MHz": 0.143}, "O1": {"Vzz_1e21_V_per_m2": 2.47, "asymmetry": 0.2, "isotope": "17O", "quadrupole_coupling_size_MHz": 1.53, "highest_NQR_line_MHz": 0.456}, "O2": {"Vzz_1e21_V_per_m2": 2.45, "asymmetry": 0.51, "isotope": "17O", "quadrupole_coupling_size_MHz": 1.51, "highest_NQR_line_MHz": 0.434}, "O3": {"Vzz_1e21_V_per_m2": 2.31, "asymmetry": 0.12, "isotope": "17O", "quadrupole_coupling_size_MHz": 1.43, "highest_NQR_line_MHz": 0.427}}}, "ground_state": {"method": "r²SCAN+U", "program": "dft", "energy_above_hull_meV_per_atom": 0, "magnetic_order": "antiferromagnetic"}, "notes_on_the_results": {"notes": ["By Löwdin's projections, Co's d orbitals hold 7.20 electrons, and dxy + dx²−y² − (dxz + dyz)/2 − dz² is +0.38, with z along the axis of Vzz. These counts move charge from anions to cations, so they compare only between sites with like neighbours, and to about 0.03 electron. A positive imbalance makes Vzz more positive, but uneven p orbitals, which aren't counted, often outweigh it.", "The remaining notes are on the crystal's structure and ground state.", "The crystal's relaxation began in space group I4/m with 10 atoms in the primitive cell, and didn't keep that symmetry.", "The electrons with a U may settle in several states, and this is the lowest that a search found in this cell."]}, "run_times": {"this_property": ["r²SCAN+U single point with electric field gradients (20 atoms, 196 k-points, spin-polarised): 51 s on 16 vCPUs (AMD EPYC).", "r²SCAN+U single point (20 atoms, 196 k-points, spin-polarised): 47 s on 16 vCPUs (AMD EPYC).", "Together these used 26 vCPU-minutes."]}}